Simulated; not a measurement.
{"formula": "AgCd2(PO4)2", "space_group": "P-1", "property": "Bader charges", "method": {"name": "r²SCAN, with Bader's analysis of the density", "program": "our DFT code", "known_error": "In our tests on over 100 crystals, our DFT code's and VASP's mean charges of an element differed by 0.01 e in the median, and by about 0.3 e at most, in perchlorates, where our DFT code's match a calculation with all the electrons."}, "notes": ["Sites are numbered by element in the order of the structure's list, and are given only where an element's atoms differ by 0.05 e or more.", "A Bader charge is not an oxidation state: in a salt it's usually smaller, and in an alloy it also counts how the atoms share the space.", "Our own script averages the atoms' charges, and gives any maximum of the density on a bond between two like atoms of a non-metal or metalloid to those atoms.", "The remaining notes are on the crystal's structure and ground state.", "r²SCAN can choose the wrong magnetic order, or give one to a crystal that really has none."], "caution": "The crystal's structure or ground state is in some doubt; see the notes after the results.", "structure": {"cell": {"a": 5.011, "b": 5.698, "c": 6.777, "alpha": 75.27, "beta": 85.8, "gamma": 68.2}, "sites": [["Ag", "1a", 0, 0, 0], ["Cd", "2i", 0.2951, 0.2737, 0.3121], ["P", "2i", 0.3666, 0.335, 0.7807], ["O", "2i", 0.1817, 0.6129, 0.6725], ["O", "2i", 0.2433, 0.2383, 0.9891], ["O", "2i", 0.3333, 0.6627, 0.1768], ["O", "2i", 0.3923, 0.1431, 0.6488]], "relaxed_in": "r²SCAN", "starting_structure": "a calculated one from the Open Quantum Materials Database"}, "values": {"mean_charges_e": {"Ag": 1.09, "Cd": 1.44, "P": 3.86, "O": -1.46}, "charges_of_unlike_sites_e": {"O1": -1.51, "O2": -1.42, "O3": -1.42, "O4": -1.49}, "mean_basin_volumes_Å3": {"Ag": 17.7, "Cd": 15.6, "P": 2.8, "O": 14.8}}, "ground_state": {"method": "r²SCAN", "program": "our DFT code", "energy_above_hull_meV_per_atom": 3, "magnetic_order": "antiferromagnetic"}, "notes_on_the_results": {"notes": ["The remaining notes are on the crystal's structure and ground state.", "Without a U, the gap in r²SCAN of a compound with moments on an open d shell can be several times too narrow."]}, "run_times": {"this_property": ["Our DFT code, r²SCAN single point with Bader charges (26 atoms, 120 k-points, spin-polarised): 1.7 min on 16 vCPUs (Intel Xeon)."]}}